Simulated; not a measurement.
{"formula": "Cs4CaHg3F12", "space_group": "Im-3m", "property": "refractive index and optical absorption", "method": {"name": "r²SCAN by independent particles, moved to HSE06's gap, without excitons, local fields, phonons or spin–orbit coupling", "program": "dft", "known_error": "In our tests on 54 crystals with direct gaps over 1.2 eV, it missed the refractive index measured below the gap by 3% on average, while Abbe numbers were about a quarter too high, and absorption near the edge was often only half the measured."}, "notes": ["If p, d or f levels of Hg form a band edge, spin–orbit coupling mixes them, which can brighten a weak or forbidden transition, though not one that parity forbids.", "The onsets share the error of HSE06's gap. In our tests on 150 semiconductors to which it gave 1 to 4 eV, HSE06 missed the measured gap by 0.3 eV on average, and was up to about 1 eV too narrow in ionic ones.", "The remaining notes are on the crystal's structure and ground state.", "The gap of a halide in r²SCAN is typically 25 to 35% too narrow, by our tests.", "With spin–orbit coupling a gap in r²SCAN is usually too narrow, so it needn't be nearer the real one than the gap without."], "caution": "Some of these results are doubtful; see the notes after them.", "structure": {"cell": {"a": 9.136}, "sites": [["Cs", "8c", 0.25, 0.25, 0.25], ["Ca", "2a", 0, 0, 0], ["Hg", "6b", 0, 0.5, 0.5], ["F", "12d", 0.25, 0, 0.5], ["F", "12e", 0.246, 0, 0]], "relaxed_in": "r²SCAN", "starting_structure": "a calculated one from the Alexandria database"}, "values": {"refractive_index_at_long_wavelengths": 1.63, "electronic_permittivity": 2.65, "refractive_index_at_589_nm": 1.65, "abbe_number": 39, "onset_of_direct_absorption_at_1_per_μm_eV": 4.84, "onset_above_band_gap_eV": 1.63, "onset_of_direct_absorption_at_10_per_μm_eV": 5.3, "direct_absorption_at_589_nm_per_μm": 0, "efficiency_of_an_ideal_solar_cell_0.5_μm_thick_by_direct_absorption_percent": 0.0}, "ground_state": {"method": "r²SCAN", "program": "dft", "energy_above_hull_meV_per_atom": 0, "magnetic_order": "none"}, "notes_on_the_results": {"notes": ["Every transition is moved up by 1.19 eV, which makes the least direct gap 3.21 eV, as in HSE06. That is also its band gap. The calculated cell is nearly 4 copies of a smaller one, whose bands it folds together, so the least direct gap here may be an indirect gap of that smaller cell.", "The transition across r²SCAN's least direct gap, at Γ in this cell's folded zone, is forbidden or nearly so: its Kane energy 2|p|²/m is under 0.01 eV. The first transition at that point whose mean Kane energy is 1 eV or more lies 2.15 eV higher.", "Direct absorption that is under 1 per μm, but can still matter in a thick piece, begins at the least direct gap of 3.21 eV.", "Up to 10 eV, the mean ε₂, smoothed by 0.1 eV, has peaks of 1.8 at 6.2 eV, 0.97 at 7.9 eV and 0.82 at 9.3 eV.", "Spin–orbit coupling, which is left out, narrows the band gap by 0.11 eV, and may move the onsets by as much."]}, "run_times": {"this_property": ["HSE06 single point (20 atoms, 3×3×3 k-mesh): 30 s on 16 vCPUs (Intel Xeon).", "r²SCAN single point with independent-particle optics (20 atoms, 4×4×4 k-mesh, 175 bands, k·p interpolation between the k-points): 71 s on 4 vCPUs (Intel Xeon).", "r²SCAN single point with independent-particle optics (20 atoms, 4×4×4 k-mesh, 1 k-point for the optics, 37 empty bands): 19 s on 4 vCPUs (Intel Xeon).", "Together these used 14 vCPU-minutes."]}}